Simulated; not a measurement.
{"formula": "SrMg22Zn6", "space_group": "Fm-3m", "property": "orbital make-up of the electronic states", "method": {"name": "r²SCAN, with Löwdin's projections of the states", "program": "our DFT code", "known_error": "In our tests on 61 crystals, our DFT code and VASP agreed within 0.05 eV on a centre and 1 point on a share nine times in ten, but another choice of orbitals often changes a share by 10 to 60% of itself, and typically moves a centre by 0.1 eV, or by 0.3 for an early metal's d and 0.7 for a metal's p."}, "notes": ["Our DFT code projects the states on free atoms' orbitals, made orthogonal by Löwdin's method, and our own script averages over energy, so counts and shares are approximate.", "A shell's centre is the mean energy of the middle 80% of its filled states, over all its element's atoms, and its marks are the means around their 10% and 90% points. Its count includes its share of the bonds, so a formally empty shell has one too.", "In our tests against measurement (in arXiv:1505.05245 and arXiv:2007.11150), r²SCAN put the d states of Zn and Cd 1.6 to 3.2 eV too high.", "Energies are from the Fermi level, and states are counted down to −17 eV. A shell may have gaps between its marks, so its centre is a mean and needn't be a level. Weight in a distant band can pull a mark far out, and the centre too.", "Densities of states are of both spins, and are converged to about 5%, except beside narrow peaks and in dips. Those at the Fermi level are averaged over about 0.1 eV, so beside a steep edge they take in its tail.", "The empty d shell of Sr is projected on for the shares, and not for the counts.", "The d shell of Sr is wide enough to take in part of the neighbours' states, so its weight at the Fermi level can be too high."], "caution": "Some of these results are doubtful; see the notes after them.", "values": {"filled_shells": {"Zn 3d": {"electrons_per_atom": 10.0, "centre_eV": -7.62, "lower_mark_eV": -7.7, "upper_mark_eV": -7.5}}, "states_at_the_fermi_level_per_eV_per_atom": 0.39, "mean_states_per_eV_per_atom_in_ranges_from_the_fermi_level": {"−1.5 to 0 eV": 0.4, "−0.3 to 0 eV": 0.42, "0 to 0.3 eV": 0.43, "0 to 1.5 eV": 0.36}, "shares_at_the_fermi_level_percent": {"Sr 4d": 11, "the rest": 89}, "states_at_the_fermi_level_per_eV_per_atom_of_its_element": {"Sr 4d": 1.21, "Zn 3d": 0.004}}, "structure": {"cell": {"a": 13.715}, "sites": [["Sr", "4a", 0, 0, 0], ["Mg", "8c", 0.25, 0.25, 0.25], ["Mg", "32f", 0.3838, 0.3838, 0.3838], ["Mg", "48h", 0, 0.1745, 0.1745], ["Zn", "24e", 0.2618, 0, 0]], "relaxed_in": "r²SCAN", "starting_structure": "a calculated one from the Alexandria database"}, "ground_state": {"method": "r²SCAN", "program": "our DFT code", "energy_above_hull_meV_per_atom": 61, "magnetic_order": "none"}, "notes_on_the_results": {"notes": ["Within 1.5 eV of the Fermi level the density of states, per eV and atom and averaged over about 0.1 eV, is highest (0.48) at −0.70 eV. Within 1.5 eV of the Fermi level it is lowest (0.28) at +1.20 eV.", "The rest of the states lies in shells that aren't named, such as most elements' outer s, or in no orbital, as between the atoms. At the Fermi level it is so large that the named shells are a poor description. Most metals' empty p shells aren't projected on, so their neighbours' counts and shares take in part of that weight."]}, "run_times": {"this_property": ["Our DFT code, r²SCAN single point with density of states, 2 runs (29 atoms, 5×5×5 k-mesh, 9×9×9 k-mesh for the density of states): 49 to 56 s each on 16 vCPUs (Intel Xeon).", "Of these, the runs added for the analysis of the shells (methods run: r²SCAN) used 13 vCPU-minutes.", "Of these, the runs added for the analysis of the Fermi level (methods run: r²SCAN) used 15 vCPU-minutes.", "A calculation may also rest on runs that weren't added for it."]}}